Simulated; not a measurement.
{"formula": "CsCuC2", "space_group": "P4_2/mmc", "property": "spin–orbit splittings at the band edges", "method": {"name": "r²SCAN with spin–orbit coupling", "program": "our DFT code", "known_error": "In our tests on 11 semiconductors with no atom heavier than tellurium, r²SCAN's split-off energies were typically 5% under the measured ones (in Carrier and Wei, arXiv:cond-mat/0403409), while its gaps are usually too narrow, and its spin splittings have had only one test against measurement (Sakano et al., arXiv:1205.3005)."}, "notes": ["The bands, and so the gap, were made self-consistent with spin–orbit coupling, with no atom moved.", "The crystal has an inversion, which with time reversal keeps every level twofold, so no band's spins are split.", "The remaining notes are on the crystal's structure and ground state.", "In an intermetallic compound, boride, carbide or silicide of a transition metal, the gap in r²SCAN can be too wide as well as too narrow."], "values": {"r²SCAN_gap_without_the_coupling_eV": 1.81, "r²SCAN_gap_with_the_coupling_eV": 1.8, "valence_top_at": "M", "conduction_bottom_at": "M", "valence_spin_splitting_meV": 0, "valence_spin_splitting_coefficient_α_eV_Å": 0, "conduction_spin_splitting_meV": 0, "conduction_spin_splitting_coefficient_α_eV_Å": 0}, "structure": {"cell": {"a": 4.906, "c": 9.311}, "sites": [["Cs", "2e", 0, 0, 0.25], ["Cu", "2b", 0.5, 0.5, 0], ["C", "4k", 0.1271, 0.5, 0.5]], "relaxed_in": "r²SCAN", "starting_structure": "a calculated one from the Materials Cloud three-dimensional crystals database, as copied in the data set Massive Atomic Diversity"}, "ground_state": {"method": "r²SCAN", "program": "our DFT code", "energy_above_hull_meV_per_atom": 265, "magnetic_order": "none"}, "repeats": [{"of": "a study of the band edges with spin–orbit coupling", "report": ["VASP calculated the crystal again in r²SCAN with spin–orbit coupling, self-consistently and with no atom moved. VASP's levels were taken at the k-points of our DFT code's edges. The bands without the coupling are our DFT code's.", "Band gap with the coupling: 1.81 eV, direct, at M.", "Without the coupling, neither edge is a threefold level that lies clear of the other bands, so no split-off energy is given.", "The crystal has an inversion, which with time reversal keeps every level twofold, so no band's spins are split."]}], "notes_on_the_results": {"notes": ["Without the coupling, neither edge is a threefold level that lies clear of the other bands, so no split-off energy is given."]}, "run_times": {"this_property": ["Our DFT code, r²SCAN+SOC single point with band energies (8 atoms, 75 k-points, with a search for the band edges over many further k-points): 8 s on 16 vCPUs (AMD EPYC)."]}}